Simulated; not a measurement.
{"formula": "Zr6C5", "space_group": "C2/m", "property": "relaxed structure and formation energy", "method": {"name": "r²SCAN", "program": "dft", "known_error": "On alloys and other crystals with few anions or none in our tests, it missed measured formation enthalpies by 0.05 eV per atom and volumes by 1.5% on average. Its competing phases and elements may have used one too. Put on one zero, their energies agreed within 0.13 meV per atom in nine of ten, but about one magnetic run in fifty ended in another state."}, "notes": ["A learned potential took the relaxation's first steps, and DFT finished it. No distortion of lower symmetry was looked for, except any that an order of spins or orbitals brings, so the crystal may be unstable against one.", "The hull is built from a list of measured and predicted phases of these elements, in the same method. Most of those were relaxed by a learned potential and then loosely by DFT, which in a few left the potential's cell as it was.", "In our tests the cohesive energies of 22 transition metals missed by 0.4 eV per atom on average, and a compound carries its elements' errors in proportion.", "The states at the Fermi level are averaged over about 0.1 eV.", "A label such as Zr1 counts that element's sites, in the structure's order.", "The formation energy is relative to ω-Zr (lower in r²SCAN than its usual form) and graphite.", "Our list of phases has no other structure of this formula, so none was compared."], "values": {"formation_energy_eV_per_atom": -0.975, "energy_above_hull_meV_per_atom": 0, "cohesive_energy_eV_per_atom": 7.54, "band_gap_eV": 0.0, "states_at_fermi_level_per_eV_per_atom": 0.23, "unenhanced_sommerfeld_coefficient_mJ_per_K2_per_mol_of_atoms": 0.55, "density_g_per_cm3": 6.39, "volume_Å3_per_atom": 14.34, "magnetic_order": "none", "dimensions_of_bonding": 3, "is_polar": false, "nearest_neighbours_Å": {"Zr–C": 2.25}, "neighbours": {"Zr1": "5 C (1 at 2.25, 2 at 2.36 and 2 at 2.37 Å) and 12 Zr at 3.26 to 3.50 Å", "Zr2": "5 C at 2.26 to 2.39 Å and 12 Zr at 3.25 to 3.50 Å", "C1": "6 Zr (2 at 2.25 and 4 at 2.38 Å)", "C2": "6 Zr (2 at 2.26, 2 at 2.37 and 2 at 2.39 Å)", "C3": "6 Zr (4 at 2.34 and 2 at 2.36 Å)"}, "lowest_mixture_of_other_formulas": [{"formula": "Zr10C9", "space_group": "C2/c", "share_of_atoms": 0.74, "formation_energy_eV_per_atom": -0.987, "structure_is_from": "the Materials Project"}, {"formula": "Zr3C2", "space_group": "Fddd", "share_of_atoms": 0.26, "formation_energy_eV_per_atom": -0.885, "structure_is_from": "OQMD"}], "energy_above_that_mixture_meV_per_atom": -15}, "structure": {"cell": {"a": 5.786, "b": 10.001, "c": 5.786, "beta": 109.57}, "sites": [["Zr", "4i", 0.2385, 0, 0.7621], ["Zr", "8j", 0.2404, 0.1742, 0.2459], ["C", "2a", 0, 0, 0], ["C", "4g", 0, 0.3314, 0], ["C", "4h", 0, 0.1667, 0.5]], "relaxed_in": "r²SCAN", "before_relaxation": {"source": "a calculated one from the Alexandria database", "space_group": "C2/m", "cell": {"a": 5.8, "b": 10.029, "c": 5.799, "beta": 109.58}, "sites": [["Zr", "4i", 0.2389, 0, 0.7615], ["Zr", "8j", 0.2411, 0.1738, 0.2461], ["C", "2a", 0, 0, 0], ["C", "4g", 0, 0.3314, 0], ["C", "4h", 0, 0.1666, 0.5]]}}, "notes_on_the_results": {"notes": ["The relaxed crystal is itself among the listed phases, one from Alexandria.", "No lower state came from starting with parallel spins.", "Its electrons could fill whole bands, but these overlap the next by at least 1.82 eV."]}, "run_times": {"relaxation_and_ground_state": ["The learned potential PET-MAD, first guess at the structure, which DFT may not use (11 atoms): 14 s on 4 vCPUs (AMD EPYC).", "r²SCAN single point, 2 runs (11 atoms): 9 s (6×6×6 k-mesh, light settings) and 11 s (4×4×4 k-mesh, spin-polarised) on 4 vCPUs (AMD EPYC).", "r²SCAN single point, 3 runs (11 atoms): from 6 s (6×6×6 k-mesh, spin-polarised, light settings) to 11 s (576 k-points) on 16 vCPUs (AMD EPYC), summing to 24 s.", "r²SCAN relaxation (11 atoms, 294 k-points, 5 steps): 8 s on 16 vCPUs (AMD EPYC).", "r²SCAN single point with band energies (11 atoms, 288 k-points, bands at 454 k-points): 13 s on 16 vCPUs (AMD EPYC).", "Together these used 14 vCPU-minutes."]}}